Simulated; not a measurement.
{"formula": "LaTaNbIr2", "space_group": "I-4m2", "property": "orbital make-up of the electronic states", "method": {"name": "r²SCAN, with Löwdin's projections of the states", "program": "our DFT code", "known_error": "In our tests on 61 crystals, our DFT code and VASP agreed within 0.05 eV on a centre and 1 point on a share nine times in ten, but another choice of orbitals often changes a share by 10 to 60% of itself, and typically moves a centre by 0.1 eV, or by 0.3 for an early metal's d and 0.7 for a metal's p."}, "notes": ["Our DFT code projects the states on free atoms' orbitals, made orthogonal by Löwdin's method, and our own script averages over energy, so counts and shares are approximate.", "A shell's centre is the mean energy of the middle 80% of its filled states, over all its element's atoms, and its marks are the means around their 10% and 90% points. Its count includes its share of the bonds, so a formally empty shell has one too.", "Energies are from the Fermi level, and states are counted down to −12 eV, or −17 for La 5d, Ta 5d and Nb 4d. A shell may have gaps between its marks, so its centre is a mean and needn't be a level. Weight in a distant band can pull a mark far out, and the centre too.", "Densities of states are of both spins, and are converged to about 5%, except beside narrow peaks and in dips. Those at the Fermi level are averaged over about 0.1 eV, so beside a steep edge they take in its tail.", "The rest of the states lies in shells that aren't named, such as most elements' outer s, or in no orbital, as between the atoms. Most metals' empty p shells aren't projected on, so their neighbours' counts and shares take in part of that weight.", "The d shell of La is wide enough to take in part of the neighbours' states, so its weight in the filled states and at the Fermi level can be too high.", "The f shell of La is empty in the free atom, so its count is mixed in from other states, and its weight in the filled states and at the Fermi level depends much on the projection.", "These states are calculated without spin–orbit coupling, which would split Ir 5d and Ta 5d."], "values": {"filled_shells": {"La 5d": {"electrons_per_atom": 2.2, "centre_eV": -2.39, "lower_mark_eV": -5.2, "upper_mark_eV": -0.3}, "La 4f": {"electrons_per_atom": 0.2, "centre_eV": -2.07, "lower_mark_eV": -4.5, "upper_mark_eV": -0.2}, "Ta 5d": {"electrons_per_atom": 3.9, "centre_eV": -2.99, "lower_mark_eV": -4.9, "upper_mark_eV": -0.7}, "Nb 4d": {"electrons_per_atom": 4.2, "centre_eV": -2.95, "lower_mark_eV": -5.0, "upper_mark_eV": -0.7}, "Ir 5d": {"electrons_per_atom": 7.8, "centre_eV": -3.77, "lower_mark_eV": -4.8, "upper_mark_eV": -2.2}}, "states_at_the_fermi_level_per_eV_per_atom": 0.62, "mean_states_per_eV_per_atom_in_ranges_from_the_fermi_level": {"−1.5 to 0 eV": 0.64, "−0.3 to 0 eV": 0.59, "0 to 0.3 eV": 0.62, "0 to 1.5 eV": 1.09}, "shares_at_the_fermi_level_percent": {"La 5d": 24, "Nb 4d": 20, "Ta 5d": 18, "Ir 5d": 13, "La 4f": 3, "the rest": 23}, "states_at_the_fermi_level_per_eV_per_atom_of_its_element": {"La 5d": 0.75, "La 4f": 0.095, "Ta 5d": 0.55, "Nb 4d": 0.61, "Ir 5d": 0.2}}, "structure": {"cell": {"a": 4.472, "c": 10.633}, "sites": [["La", "2a", 0, 0, 0], ["Ta", "2c", 0, 0.5, 0.25], ["Nb", "2d", 0, 0.5, 0.75], ["Ir", "4e", 0, 0, 0.3717]], "relaxed_in": "r²SCAN", "starting_structure": "a calculated one from the Alexandria database"}, "ground_state": {"method": "r²SCAN", "program": "our DFT code", "energy_above_hull_meV_per_atom": 5, "magnetic_order": "none"}, "notes_on_the_results": {"notes": ["Within 1.5 eV of the Fermi level the density of states, per eV and atom and averaged over about 0.1 eV, is highest (2.05) at +1.25 eV. Within 1.5 eV of the Fermi level it is lowest (0.43) at −0.50 eV."]}, "run_times": {"this_property": ["Our DFT code, r²SCAN single point with density of states (5 atoms, 9×9×9 k-mesh, 16×16×16 k-mesh for the density of states): 55 s on 4 vCPUs (AMD EPYC)."]}}